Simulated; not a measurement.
{"formula": "WMoS4", "space_group": "P-3m1", "property": "self-trapping of a carrier as a small polaron", "of": {"carrier": "electron"}, "method": {"name": "r²SCAN+rVV10 supercell at one k-point, searched from several distortions in PBEsol, with the carrier's self-interaction avoided by taking its energy from an orbital of the distorted, neutral cell and its forces from a run with a twentieth of it", "program": "VASP 6.6.1, with our DFT code for the permittivities", "known_error": "In 34 cases in oxides and halides, of which only three were free holes, it agreed with measurement on whether a carrier traps itself."}, "notes": ["A starting distortion around a single atom was calculated for Mo, and for no other element.", "Only a few of the crystal's bonds and sites were distorted, so a trap elsewhere isn't ruled out.", "The values leave out spin–orbit coupling."], "caution": "The crystal's structure or ground state is in some doubt; see the notes after the results.", "structure": {"cell": {"a": 3.172, "c": 24.925}, "sites": [["W", "2d", "1/3", "2/3", 0.1253], ["Mo", "2d", "1/3", "2/3", 0.6247], ["S", "2d", "1/3", "2/3", 0.3128], ["S", "2d", "1/3", "2/3", 0.4377], ["S", "2d", "1/3", "2/3", 0.8121], ["S", "2d", "1/3", "2/3", 0.9374]], "relaxed_in": "r²SCAN+rVV10", "starting_structure": "a calculated one from the Alexandria database"}, "values": {"trapping_energy_eV": 0.0}, "ground_state": {"method": "r²SCAN+rVV10", "program": "our DFT code", "energy_above_hull_meV_per_atom": 0, "magnetic_order": "none"}, "notes_on_the_results": {"notes": ["The supercell has 108 atoms, and its images lie 9.5 Å apart. In that cell, at one mean-value k-point, away from Γ, VASP relaxed two starting distortions with PBEsol, in which none bound the electron, and then the likeliest of them with r²SCAN+rVV10. In r²SCAN+rVV10, at that k-point, the undistorted cell's lowest empty orbital is 77% on Mo, 18% on S and 5% on W, counting only what lies within spheres about the atoms, which would miss much of it if it is s-like.", "No self-trapped electron was found. From the likeliest starting structure it spread too far to count as localised in both functionals, even when the forces that it exerts on the atoms were artificially increased. So the trapping energy is given as 0. A large polaron, wider than the cell, isn't ruled out.", "The remaining notes are on the crystal's structure and ground state.", "The crystal's relaxation moved far from the starting structure.", "At its size, the gap in r²SCAN+rVV10 is typically 20 to 40% too narrow, by our tests, and can be under half the real one."]}, "run_times": {"this_property": ["Our DFT code, r²SCAN single point, 2 runs (12 atoms): 4 s (49 k-points) and 21 s (225 k-points) on 4 vCPUs.", "Our DFT code, r²SCAN single point with band energies (12 atoms, 144 k-points, bands at 122 k-points): 8 s on 16 vCPUs (AMD EPYC).", "Our DFT code, r²SCAN single point with band energies, 2 runs (12 atoms, 144 k-points): 6 s (bands at 21 k-points) and 20 s (bands at 17 k-points) on 4 vCPUs.", "Our DFT code, r²SCAN DFPT Γ-point phonons, permittivity and Born charges with their ground state (12 atoms, 144 k-points, further k-points of its own for the field's response): 44 s on 16 vCPUs (AMD EPYC).", "pydefect, finite-size charge corrections: 4 s on 4 vCPUs (Intel Xeon)."]}}